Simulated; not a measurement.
{"formula": "Ag3PdCl7", "space_group": "Cm", "property": "relaxed structure and formation energy", "method": {"name": "r²SCAN+rVV10", "program": "dft"}, "notes": ["The hull is built from a list of measured and predicted phases of these elements, in the same method. Most of those were relaxed by a learned potential and then loosely by DFT, which in a few left the potential's cell as it was.", "In our tests the cohesive energies of 22 transition metals missed by 0.4 eV per atom on average, and a compound carries its elements' errors in proportion.", "A label such as Ag1 counts that element's sites, in the structure's order.", "The formation energy is relative to fcc Ag, fcc Pd (ferromagnetic in r²SCAN+rVV10, unlike the real metal; the moments lower that metal by about 10 meV per Pd atom) and Cl₂ molecules.", "Our list of phases has no other structure of this formula, so none was compared.", "r²SCAN+rVV10 puts Cu's and Ag's filled d levels too high, so such a compound's gap is typically 1 to 2 eV too narrow, and can close."], "caution": "Some of these results are doubtful; see the notes after them.", "structure": {"cell": {"a": 11.539, "b": 7.388, "c": 7.445, "beta": 123.39}, "sites": [["Ag", "2a", 0, 0, 0], ["Ag", "4b", -0.0021, 0.2919, 0.5679], ["Pd", "2a", 0.4102, 0, 0.0436], ["Cl", "2a", 0.2965, 0, 0.2293], ["Cl", "2a", 0.5352, 0, 0.8794], ["Cl", "2a", 0.8976, 0, 0.5999], ["Cl", "4b", 0.0594, 0.2694, 0.2739], ["Cl", "4b", 0.2642, 0.2255, 0.8127]], "relaxed_in": "r²SCAN+rVV10", "before_relaxation": {"source": "a calculated one from the Alexandria database", "space_group": "Cm", "cell": {"a": 12.229, "b": 7.681, "c": 7.468, "beta": 123.07}, "sites": [["Ag", "2a", 0, 0, 0], ["Ag", "4b", 0.0342, 0.2699, 0.5643], ["Pd", "2a", 0.4347, 0, 0.0323], ["Cl", "2a", 0.3544, 0, 0.2597], ["Cl", "2a", 0.5325, 0, 0.8304], ["Cl", "2a", 0.9315, 0, 0.611], ["Cl", "4b", 0.0828, 0.2739, 0.25], ["Cl", "4b", 0.2871, 0.2207, 0.8171]]}}, "values": {"formation_energy_eV_per_atom": -0.611, "energy_above_hull_meV_per_atom": 60, "cohesive_energy_eV_per_atom": 2.71, "band_gap_eV": 0.38, "gap_is_direct": false, "least_direct_gap_eV": 0.48, "density_g_per_cm3": 4.25, "volume_Å3_per_atom": 24.09, "magnetic_order": "none", "dimensions_of_bonding": 3, "is_polar": true, "nearest_neighbours_Å": {"Pd–Cl": 2.32, "Ag–Cl": 2.52}, "neighbours": {"Ag1": "6 Cl at 2.53 to 3.05 Å [distorted AgCl₆ trigonal prism]", "Ag2": "5 Cl at 2.52 to 2.77 Å and 1 Ag at 3.08 Å", "Pd": "6 Cl at 2.32 to 2.37 Å [PdCl₆ octahedron]", "Cl1": "1 Pd at 2.37 Å and 3 Ag (2 at 2.77 and 1 at 2.86 Å)", "Cl2 and Cl4": "1 Pd at 2.35 to 2.36 Å and 2 Ag at 2.61 to 2.66 Å", "Cl3": "3 Ag (2 at 2.52 and 1 at 2.53 Å)", "Cl5": "1 Pd at 2.32 Å and 2 Ag at 2.62 and 3.05 Å"}, "shortest_distances_of_other_pairs_Å": {"Ag–Pd": 3.78}, "lowest_mixture_of_other_formulas": [{"formula": "Ag2PdCl6", "space_group": "Pnnm", "share_of_atoms": 0.818, "formation_energy_eV_per_atom": -0.67, "structure_is_from": "OQMD"}, {"formula": "AgCl", "space_group": "Fm-3m", "share_of_atoms": 0.182, "formation_energy_eV_per_atom": -0.673, "structure_is_from": "the Materials Project"}], "energy_above_that_mixture_meV_per_atom": 60}, "notes_on_the_results": {"notes": ["DFT reaches this structure both by itself and after a learned potential has taken the relaxation's first steps. No distortion of lower symmetry was looked for, except any that an order of spins or orbitals brings, so the crystal may be unstable against one.", "With a gap as narrow as this crystal's, r²SCAN+rVV10 can put the wrong valley lowest, as it does in Ge.", "The crystal's relaxation moved far from the starting structure.", "Through its 6 Cl, Ag1 shares edges with 2 Pd, and corners with 8 Ag (Ag–Cl–Ag 100 to 132°) and 1 Pd. Through its 5 Cl, Ag2 shares edges with 1 Ag and 1 Pd, and corners with 5 Ag (Ag–Cl–Ag 100 to 132°) and 2 Pd. Through its 6 Cl, Pd shares edges with 4 Ag, and corners with 5 Ag.", "No lower state came from starting with parallel or opposed spins.", "The band gap is indirect, from Γ to the zone-boundary point k = (1, 0, −0.5). The least direct gap lies at the zone-boundary point k = (1, 0, −0.5). Here k is in the reciprocal axes of the conventional cell."], "on_the_method": {"known_error": "On compounds with a large volume per atom in our tests, it missed measured formation enthalpies by 0.06 eV per atom and volumes by 1.7% on average. Its competing phases and elements may have used any of our builds. Put on one zero, their energies agreed within 0.13 meV per atom in nine of ten, but about one magnetic run in fifty ended in another state."}}, "run_times": {"relaxation_and_ground_state": ["The learned potential PET-MAD, first guess at the structure, which DFT may not use (11 atoms): 11 s on 4 vCPUs (AMD EPYC).", "r²SCAN+rVV10 single point, 4 runs (11 atoms): from 19 s (48 k-points, light settings) to 45 s (36 k-points, spin-polarised) on 4 vCPUs (Intel Xeon), summing to 2.4 min.", "r²SCAN+rVV10 single point, 4 runs (11 atoms): from 9 s (48 k-points, spin-polarised, light settings) to 21 s (192 k-points) on 16 vCPUs (Intel Xeon), summing to 58 s.", "r²SCAN+rVV10 relaxation, 3 runs (11 atoms): from 7 s (36 k-points, 2 steps) to 22 s (4×4×4 k-mesh, 9 steps) on 16 vCPUs (Intel Xeon), summing to 46 s.", "r²SCAN+rVV10 single point with band energies, 2 runs (11 atoms, 100 k-points): 16 s (bands at 53 k-points) and 38 s (bands at 140 k-points) on 16 vCPUs (Intel Xeon).", "Together these used 53 vCPU-minutes."]}}